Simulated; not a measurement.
{"formula": "NaMnZr2F11", "space_group": "C2/m", "property": "electric field gradients and quadrupole couplings", "method": {"name": "r²SCAN+U (U = 1.7 eV on Mn)", "program": "dft", "known_error": "In our tests on 74 crystals, none a known magnet or with a U, 83 quadrupole couplings lay typically 10% from the measured ones, but small ones can be far off, and in four salts with nearly degenerate d orbitals Fe's Mössbauer splittings were mostly 1.6 to 3 times too large."}, "notes": ["The gradients are for atoms at rest. Vzz is the tensor's principal value of largest size. A coupling is the size of eQVzz/h, for the isotope's tabulated quadrupole moment Q (Stone, IAEA, INDC(NDS)-0833, 2021). A site's number counts its element's sites in the structure's order.", "The gradients are those of the magnetic state, whose order, uneven filling of the orbitals or slight distortion can give a site a gradient or an asymmetry that the structure's symmetry forbids. Where it makes a site's atoms differ, the largest is given. An NQR line leaves out the hyperfine field of that order, which would split it.", "The remaining notes are on the crystal's structure and ground state.", "In our tests on five chlorides and bromides, the gap in r²SCAN with a U was up to 1.5 eV too narrow. We have tested no fluoride, whose gap may be several eV too narrow.", "r²SCAN+U can choose the wrong magnetic order, or give one to a crystal that really has none."], "caution": "Some of these results are doubtful; see the notes after them.", "structure": {"cell": {"a": 9.239, "b": 6.816, "c": 7.831, "beta": 116.27}, "sites": [["Na", "2a", 0, 0, 0], ["Mn", "2c", 0, 0, 0.5], ["Zr", "4i", 0.4983, 0, 0.7676], ["F", "2d", 0, 0.5, 0.5], ["F", "4g", 0, 0.3302, 0], ["F", "4i", 0.2544, 0, 0.6506], ["F", "4i", 0.2654, 0, 0.1063], ["F", "8j", 0.0118, 0.209, 0.3057]], "relaxed_in": "r²SCAN+U (U = 1.7 eV on Mn)", "starting_structure": "a measured one from the Crystallography Open Database"}, "values": {"sites": {"Na": {"Vzz_1e21_V_per_m2": 1.7, "asymmetry": 0.29, "Vzz_axis": "at 89° to its shortest bond (to F)", "isotope": "23Na", "quadrupole_coupling_size_MHz": 4.27, "highest_NQR_line_MHz": 2.16}, "Mn": {"Vzz_1e21_V_per_m2": 0.86, "asymmetry": 0.85, "isotope": "55Mn", "quadrupole_coupling_size_MHz": 6.9, "highest_NQR_line_MHz": 1.87}, "Zr": {"Vzz_1e21_V_per_m2": 7.19, "asymmetry": 0.71, "isotope": "91Zr", "quadrupole_coupling_size_MHz": 30.6, "highest_NQR_line_MHz": 8.49}, "F1": {"Vzz_1e21_V_per_m2": 9.09, "asymmetry": 0.6}, "F2": {"Vzz_1e21_V_per_m2": 4.85, "asymmetry": 0.27}, "F3": {"Vzz_1e21_V_per_m2": 5.81, "asymmetry": 0.16}, "F4": {"Vzz_1e21_V_per_m2": 2.51, "asymmetry": 0.25}, "F5": {"Vzz_1e21_V_per_m2": 6.9, "asymmetry": 0.1}}}, "ground_state": {"method": "r²SCAN+U", "program": "dft", "energy_above_hull_meV_per_atom": 1, "magnetic_order": "antiferromagnetic", "kind_of_order_is_decided_in_this_method": false}, "notes_on_the_results": {"notes": ["Where the asymmetry is near 1, Vzz's sign and axis say little.", "The remaining notes are on the crystal's structure and ground state.", "The magnetic order is undecided, since the lowest states are too close to rank with confidence.", "The gap depends on the order: in r²SCAN+U and on the same k-points, another state, with a net moment of 5.0 μB per formula unit, has a gap that is 0.13 eV narrower."]}, "run_times": {"this_property": ["r²SCAN+U single point with electric field gradients (30 atoms, 96 k-points, spin-polarised): 82 s on 16 vCPUs (AMD EPYC)."]}}